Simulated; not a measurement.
{"formula": "CuPu3S6", "space_group": "Cmc2_1", "property": "plasma frequency and Fermi velocity", "method": {"name": "r²SCAN", "program": "The DFT code and BoltzTraP2 26.3.1", "known_error": "In our tests on 28 metals, its plasma frequencies missed the measured ones by 13% in the median and were mostly too high, most of all in the magnets Fe and FeSn, at 1.7 and 2.6 times the measured."}, "notes": ["BoltzTraP2 interpolated the bands from 225 irreducible k-points. The sums over the Fermi surface are at 300 K, without spin–orbit coupling. The plasma frequency is Drude's, unscreened. All electrons are taken to have one mean free path λ, which isn't calculated. Correlations that make electrons heavier are left out.", "In reality an actinide's 5f bands are much changed by spin–orbit coupling and by correlation, which are left out, so these figures are only a rough guide wherever those bands reach the Fermi level.", "These are the figures of the magnetic order that is given, and can change much with that order.", "The remaining notes are on the crystal's structure and ground state.", "A partly filled 5f shell has several states in r²SCAN, and a calculation can end in one that is up to 0.1 eV per atom above the lowest, with another gap and another ranking of the magnetic orders.", "r²SCAN puts the filled 5f levels of plutonium too high and the empty ones too low, which can close a gap, and then makes its magnetic order unreliable.", "r²SCAN can give a metal moments that are too large, or that the real one lacks, and can choose the wrong order."], "caution": "The crystal's structure or ground state is in some doubt; see the notes after the results.", "values": {"plasma_frequency_eV": 0.34, "rms_fermi_velocity_1e5_m_per_s": 0.38, "resistivity_times_mean_free_path_1e-16_ohm_m2": 177, "lowest_plasma_frequency_eV": 0.22, "highest_plasma_frequency_eV": 0.43, "resistivity_times_mean_free_path_along_best_axis_1e-16_ohm_m2": 125, "resistivity_times_mean_free_path_along_worst_axis_1e-16_ohm_m2": 360, "spin_polarisation_of_current_percent": 100}, "structure": {"cell": {"a": 10.667, "b": 13.22, "c": 6.38}, "sites": [["Cu", "4a", 0, 0.1942, 0], ["Pu", "4a", 0, 0.3878, 0.3634], ["Pu", "8b", 0.1776, 0.1051, 0.4371], ["S", "4a", 0, 0.034, 0.1401], ["S", "4a", 0, 0.221, 0.642], ["S", "8b", 0.1615, 0.4762, 0.6513], ["S", "8b", 0.1691, 0.2685, 0.1645]], "relaxed_in": "r²SCAN", "starting_structure": "a calculated one from the Alexandria database"}, "ground_state": {"method": "r²SCAN", "program": "dft", "energy_above_hull_meV_per_atom": 7, "magnetic_order": "ferromagnetic", "kind_of_order_is_decided_in_this_method": false}, "notes_on_the_results": {"notes": ["The plasma frequency is 0.43 eV along a, 0.35 along c and 0.22 along b, with a root mean square of 0.34.", "The resistivity times λ is 125 × 10⁻¹⁶ Ω m² along a, 163 along c and 360 along b, with a harmonic mean of 177.", "The mean plasma frequency is 0.34 eV for the majority spin and 0.00 eV for the minority spin, which add in squares. In these sums the two spins have 0.71 and 0.00 states per eV and atom. With one relaxation time, the current's spin polarisation is 100%, in favour of the majority spin.", "The remaining notes are on the crystal's structure and ground state.", "The search of magnetic orders also led to another form, with space group Cmc2_1 and 22.50 Å³ per atom, which is 5 meV per atom lower.", "The ground state's moments on plutonium are the spins alone, without the orbital moments that spin–orbit coupling brings. The real moments on plutonium, and their order, may be quite different, or they may vanish.", "The magnetic order is undecided, since the lowest states are too close to rank with confidence.", "The gap depends on the order: in r²SCAN and on the same k-points, another state, with opposed spins and no net moment, has a gap of 0.22 eV.", "Spin–orbit coupling takes the ground state's density of states at the Fermi level from 0.84 to 1.00 per eV per atom. So large a change may come from a sharp peak, and is then unreliable."]}, "run_times": {"this_property": ["r²SCAN single point with band energies, 17 runs (20 atoms, 192 k-points, spin-polarised): from 8.0 min (bands at 160 k-points) to 61 min (bands at 225 k-points) on 16 vCPUs, summing to 8.3 h.", "r²SCAN single point with band energies, 2 runs (20 atoms, 192 k-points, spin-polarised): 20 min (bands at 225 k-points) and 24 min (bands at 92 k-points) on 32 vCPUs (Intel Xeon).", "BoltzTraP2, band interpolation and Boltzmann transport, 3 runs (20 atoms, 17 bands): from 5 s (92 irreducible k-points) to 6 s (225 irreducible k-points) on 4 vCPUs (AMD EPYC), summing to 17 s.", "Together these used 156 vCPU-hours."]}}